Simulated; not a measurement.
{"formula": "Zr4PtCu", "space_group": "P4/mmm", "property": "optical response and colour of a metal", "method": {"name": "r²SCAN", "program": "dft", "known_error": "In our tests on 21 metals, its reflectance near 633 nm missed the measured one by 4 percentage points in the median, but by 19 to 28 in copper, TiN and AuAl₂, and in an earlier test by 38 in VN."}, "notes": ["The spectrum is that of independent particles, without local fields or spin–orbit coupling. The free electrons' damping isn't calculated, but taken as 0.1 eV. The transitions between bands are smeared by 0.1 eV, and their lifetimes, which would smooth peaks and dips, are left out.", "A reflectance is a flat surface's at normal incidence, and the colour is that of its mirror reflection in daylight. They and ε are means over polarisations. The film is free-standing and has that mean ε, and the sunlight is AM1.5G. The sphere is far smaller than the wavelength, and a value for a range is a mean over photon energy.", "The lowest plasmon is taken as the first energy at which ε₁ rises through zero with an ε₂ under 2, or under 5 if that zero is sharp. The strongest peak of energy loss can lie far higher. Over 8 eV ε₁ often grazes zero, so the plasmon can be many eV wide, and another zero could have counted. Its energy hasn't been tested against measurement."], "structure": {"cell": {"a": 3.306, "c": 10.833}, "sites": [["Zr", "2g", 0, 0, 0.3455], ["Zr", "2h", 0.5, 0.5, 0.1551], ["Pt", "1a", 0, 0, 0], ["Cu", "1d", 0.5, 0.5, 0.5]], "relaxed_in": "r²SCAN", "starting_structure": "a calculated one from the Open Quantum Materials Database"}, "values": {"unscreened_plasma_energy_of_free_electrons_eV": 3.7, "least_unscreened_plasma_energy_over_polarisations_eV": 2.85, "polarisation_of_plasmon_and_onset": "across c", "lowest_plasmon_eV": 15.42, "interband_onset_eV": null, "reflectance_percent": {"450 nm": 59, "550 nm": 62, "633 nm": 61, "650 nm": 61}, "permittivity_at_633_nm": {"ε1": -0.69, "ε2": 31}, "interband_ε2": {"0.5 eV": 75, "0.75 eV": 64, "1 eV": 44, "1.25 eV": 34, "1.5 eV": 25, "2 eV": 30, "3 eV": 13, "5 eV": 14}, "plasmonic_quality_−ε1/ε2_at_633_nm": 0.02, "colour_CIELAB": {"L*": 82, "a*": 0, "b*": 2, "C*": 2}, "sunlight_absorbed_by_an_opaque_piece_percent": 38, "daylight_through_a_10_nm_film_percent": 17, "width_of_hyperbolic_range_eV": 0.0, "absorption_of_a_small_sphere_in_water_um2_per_um3": {"400 to 700 nm": 13, "700 to 1350 nm": 4.5}, "mean_interband_ε2_from_800_to_2500_nm": 46}, "ground_state": {"method": "r²SCAN", "program": "dft", "energy_above_hull_meV_per_atom": 40, "magnetic_order": "none"}, "notes_on_the_results": {"notes": ["The free electrons' plasma energy is 3.70 eV (4.1 across c and 2.9 along c). The plasmon is given for light polarised across c, where the crystal conducts best. That polarisation's ε₁ first rises through zero at 0.62 eV, but with an ε₂ of 56 that is too damped to count as a plasmon. The lowest zero that is sharp, or has little loss, is the plasmon at 15.42 eV.", "Up to 8 eV, the mean ε₂ of the transitions between bands has a local peak of 14 at 5.0 eV. For light polarised across c, the ε₂ of the transitions between bands is already over 1 at 0.3 eV, the lowest energy that is looked at, so no onset is given. A clear window, in which it stays under 1 just above the plasmon, is looked for only where the plasmon lies under 5 eV.", "At 633 nm, by axis, ε is 2.0 + 34i across c and −6.0 + 24i along c.", "Between 0.5 and 5 eV, a small sphere of it in water absorbs with its most prominent peak at 3.84 eV, where its cross-section for each volume is 42 μm² per μm³ and ε is −0.81 + 8.5i for the polarisation that absorbs most. The sphere's plasmon needs ε₁ near −3.5 and a small ε₂.", "From 1.38 eV to 1.99 eV, ε₁ is negative for one polarisation and positive for another, and that is the widest of several such stretches. But to count as hyperbolic it has to be larger in size than ε₂ in both, and no such range is 0.05 eV wide. Within that stretch it comes nearest at 1.56 eV, where ε is 6.0 + 26i across c and −5.2 + 22i along c.", "The remaining notes are on the crystal's structure and ground state.", "The crystal lies 40 meV per atom above another structure of this formula, one from Alexandria in space group I422."]}, "run_times": {"this_property": ["r²SCAN single point with independent-particle optics (6 atoms, 486 k-points, 104 bands, k·p interpolation between the k-points): 38 s on 4 vCPUs (AMD EPYC)."]}}